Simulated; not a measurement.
{"formula": "VFeNiGa", "space_group": "F-43m", "property": "relaxed structure and formation energy", "method": {"name": "r²SCAN", "program": "dft", "known_error": "On magnetic metals in our tests, it missed measured formation enthalpies by 0.08 eV per atom and volumes by 2% on average. Its competing phases and elements may have used any of our builds. Put on one zero, their energies agreed within 0.13 meV per atom in nine of ten, but about one magnetic run in fifty ended in another state."}, "notes": ["A learned potential took the relaxation's first steps, and DFT finished it. No distortion of lower symmetry was looked for, except any that an order of spins or orbitals brings, so the crystal may be unstable against one.", "The hull is built from a list of measured and predicted phases of these elements, in the same method. Most of those were relaxed by a learned potential and then loosely by DFT, which in a few left the potential's cell as it was.", "In our tests the cohesive energies of 22 transition metals missed by 0.4 eV per atom on average, and a compound carries its elements' errors in proportion.", "The states at the Fermi level are averaged over about 0.1 eV.", "Our list of phases has no other structure of this formula, so none was compared.", "r²SCAN puts the magnetic metals Cr, Fe and Co too low in energy beside many of their compounds, so one that has been made can seem unstable, most of all where that element is among its competing phases. In our tests, the formation energies of CoSb, Co₂P, Zr₂Co, HfCo₂, FeGe, FeSi and Cr₃Si lay about 0.1 to 0.2 eV per atom above measured ones, but those of Pt's alloys with Cr or Fe (CrPt₃, FePt, FePt₃ and Fe₃Pt) lay about as far below.", "r²SCAN can give a metal moments that are too large, or that the real one lacks, and can choose the wrong order."], "caution": "Some of these results are doubtful; see the notes after them.", "values": {"formation_energy_eV_per_atom": -0.241, "energy_above_hull_meV_per_atom": 38, "cohesive_energy_eV_per_atom": 4.45, "band_gap_eV": 0.0, "states_at_fermi_level_per_eV_per_atom": 0.64, "unenhanced_sommerfeld_coefficient_mJ_per_K2_per_mol_of_atoms": 1.51, "density_g_per_cm3": 8.13, "volume_Å3_per_atom": 12.01, "magnetic_order": "antiferromagnetic", "kind_of_order_is_decided_in_this_method": true, "net_moment_μB_per_formula_unit": 0.0, "dimensions_of_bonding": 3, "is_polar": false, "nearest_neighbours_Å": {"Fe–Ga": 2.5, "V–Fe": 2.5, "V–Ni": 2.5}, "neighbours": {"V": "4 Fe at 2.50 Å, 4 Ni at 2.50 Å and 6 Ga at 2.89 Å", "Fe": "4 V at 2.50 Å, 4 Ga at 2.50 Å and 6 Ni at 2.89 Å", "Ni": "4 V at 2.50 Å, 4 Ga at 2.50 Å and 6 Fe at 2.89 Å", "Ga": "4 Fe at 2.50 Å, 4 Ni at 2.50 Å and 6 V at 2.89 Å"}, "lowest_mixture_of_other_formulas": [{"formula": "VNiGa", "space_group": "P6_3/mmc", "share_of_atoms": 0.5, "formation_energy_eV_per_atom": -0.346, "structure_is_from": "Alexandria"}, {"formula": "VFe3", "space_group": "Immm", "share_of_atoms": 0.333, "formation_energy_eV_per_atom": -0.115, "structure_is_from": "our own calculations"}, {"formula": "NiGa", "space_group": "P6/mmm", "share_of_atoms": 0.167, "formation_energy_eV_per_atom": -0.402, "structure_is_by_analogy": true}], "energy_above_that_mixture_meV_per_atom": 38}, "structure": {"cell": {"a": 5.771}, "sites": [["V", "4a", 0, 0, 0], ["Fe", "4c", 0.25, 0.25, 0.25], ["Ni", "4d", 0.75, 0.75, 0.75], ["Ga", "4b", 0.5, 0.5, 0.5]], "relaxed_in": "r²SCAN", "before_relaxation": {"source": "a calculated one from the Open Quantum Materials Database", "space_group": "F-43m", "cell": {"a": 5.755}, "sites": [["V", "4a", 0, 0, 0], ["Fe", "4c", 0.25, 0.25, 0.25], ["Ni", "4d", 0.75, 0.75, 0.75], ["Ga", "4b", 0.5, 0.5, 0.5]]}}, "notes_on_the_results": {"notes": ["The formation energy is relative to bcc V, ferromagnetic bcc Fe, ferromagnetic fcc Ni and α-Ga.", "The NiGa in the mixture lies 41 meV per atom below a measured form, which is in space group Pm-3m (COD 1523760).", "In its magnetic order, a distortion strains the crystal by up to 0.9%, which is averaged out in the structure that is given."]}, "run_times": {"relaxation_and_ground_state": ["The learned potential PET-OMat, first guess at the structure, which DFT may not use (4 atoms): 12 s on 4 vCPUs (AMD EPYC).", "r²SCAN single point, 14 runs: from 5 s (4 atoms, 6×6×6 k-mesh, spin-polarised) to 29 s (8 atoms, 512 k-points, spin-polarised, light settings) on 4 vCPUs, summing to 4.0 min.", "r²SCAN single point, 3 runs (spin-polarised): from 17 s to 29 s (both of those: 8 atoms, 2,048 k-points) on 16 vCPUs, summing to 66 s.", "r²SCAN relaxation, 3 runs (4 atoms, 9×9×9 k-mesh, spin-polarised): from 9 s (5 steps) to 17 s (7 steps) on 4 vCPUs (AMD EPYC), summing to 38 s.", "r²SCAN relaxation, 5 runs (spin-polarised): from 12 s (4 atoms, 16×16×16 k-mesh, 2 steps) to 22 s (8 atoms, 500 k-points, 6 steps) on 16 vCPUs (Intel Xeon), summing to 83 s.", "r²SCAN single point, 2 runs (4 atoms, spin-polarised, light settings): 29 s (1,024 k-points) and 56 s (9×9×9 k-mesh) on 4 vCPUs.", "r²SCAN single point with band energies (8 atoms, 2,048 k-points, bands at 205 k-points, spin-polarised): 37 s on 16 vCPUs (Intel Xeon).", "Together these used 75 vCPU-minutes."]}}